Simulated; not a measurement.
{"formula": "YCrO3", "space_group": "R-3c", "property": "magnetic ground state among collinear orders", "method": {"name": "r²SCAN+U (U = 1 eV on Cr)", "program": "dft", "known_error": "On oxides and halides with a U in our tests, it told rightly whether a magnet has a net moment or is an antiferromagnet in 158 of 184, missed measured ordered moments by 0.3 μB on average, and gave an order to 10 of 11 that really have none. Its competing phases and elements may have used any of our builds. Put on one zero, their energies agreed within 0.13 meV per atom in nine of ten, but about one magnetic run in fifty ended in another state."}, "notes": ["The moments are spins alone, and a site's is that within a sphere whose radius is about 0.4 of its atom's shortest bond.", "In our tests on oxides, the gap in r²SCAN with a U missed measured ones by 0.5 eV on average, and was about as often too wide as too narrow."], "caution": "Some of these results are doubtful; see the notes after them.", "values": {"magnetic_order": "antiferromagnetic", "kind_of_order_is_decided_in_this_method": true, "net_moment_μB_per_formula_unit": 0.0, "site_moments_μB": {"Cr": [2.36, -2.36]}, "list_of_orders": [{"order": "the ground state's order (spins opposed in all of the Cr–Cr pairs at 3.80 Å and none at 5.30 Å)", "energy_meV_per_magnetic_atom": -41}, {"order": "spins opposed in 2/3 of the Cr–Cr pairs at 3.80 Å and 2/3 at 5.30 Å", "energy_meV_per_magnetic_atom": -29}, {"order": "spins opposed in half of the Cr–Cr pairs at 3.80 Å and 1/3 at 5.30 Å", "energy_meV_per_magnetic_atom": -21}, {"order": "spins opposed in half of the Cr–Cr pairs at 3.80 Å and all at 5.30 Å", "energy_meV_per_magnetic_atom": -21}, {"order": "parallel spins", "energy_meV_per_magnetic_atom": 0}]}, "structure": {"cell": {"a": 5.439, "c": 12.804}, "sites": [["Y", "6a", 0, 0, 0.25], ["Cr", "6b", 0, 0, 0], ["O", "18e", 0.4071, 0, 0.25]], "relaxed_in": "r²SCAN+U (U = 1 eV on Cr)", "starting_structure": "a calculated one from the Open Quantum Materials Database"}, "ground_state": {"method": "r²SCAN+U", "program": "dft", "energy_above_hull_meV_per_atom": 60}, "notes_on_the_results": {"notes": ["By their coarse meshes of k-points, the list's energies can be several meV off.", "The crystal lies 60 meV per atom above another structure of this formula, one from the Materials Project in space group Pnma.", "Spins are opposed in all of the Cr–Cr pairs at 3.80 Å and in none at 5.30 Å. The spins form alternating (101) layers, 2.2 Å apart. The pairs that O bridges at over 140° are Cr–O–Cr at 3.80 Å (150°), all opposed.", "This is the lowest state found from seven collinear starts. The list's distances and energies, per Cr, are from rougher runs with fewer k-points, on the structure relaxed from parallel spins. With the two compared states relaxed and with the full k-points, this state lies 43 meV per Cr below parallel spins. The list leaves out further states, from −15.0 up."]}}